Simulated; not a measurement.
{"formula": "YTaCo2", "space_group": "P4/mmm", "property": "magnetocrystalline anisotropy and orbital moments", "method": {"name": "r²SCAN with spin–orbit coupling, in the projected form, by second variation, summed by tetrahedra", "program": "dft", "known_error": "On 20 ferromagnetic metals in our tests, given their measured structures and orders, it had the measured easy direction for 16 and the anisotropy constant within a factor of two for 10, but another order can reverse its sign. r²SCAN has no unique form for spins that can tilt. On 60 random magnets with small cells, in the DFT code but with smearing, older PAW data and coarser k-meshes, the spin–orbit part in its multicollinear form, which we trust less, differed from the projected form's by a median of 21%, and had the other sign for 6. In the projected form, second variation came within 10% of self-consistent runs for 56 of the 58 of those that had both."}, "notes": ["In the calculated order, spins are opposed in all of the Co–Co pairs at 2.75 Å and in none at 3.16 Å. The real crystal's pattern can be another.", "With so heavy an element, second variation can be a third off a self-consistent result.", "The anisotropy is for 0 K, and includes the dipolar energy. We haven't tested the orbital moments against measurements.", "The remaining notes are on the crystal's structure and ground state.", "r²SCAN puts the magnetic metals Cr, Fe and Co too low in energy beside many of their compounds, so one that has been made can seem unstable, most of all where that element is among its competing phases.", "r²SCAN can give a metal moments that are too large, or that the real one lacks, and can choose the wrong order."], "values": {"anisotropy_constant_MJ_per_m3": 1.12, "anisotropy_energy_meV_per_magnetic_atom": 0.23, "easy_axis": "c", "direction_is_clear_of_the_k_point_error": true, "orbital_moments_μB": {"spins along c": {"Y": 0.0, "Co": 0.067}, "spins along a": {"Y": -0.013, "Co": 0.07}}}, "structure": {"cell": {"a": 3.162, "c": 6.684}, "sites": [["Y", "1a", 0, 0, 0], ["Ta", "1b", 0, 0, 0.5], ["Co", "2h", 0.5, 0.5, 0.2945]], "relaxed_in": "r²SCAN", "starting_structure": "a calculated one from the Alexandria database"}, "ground_state": {"method": "r²SCAN", "program": "dft", "energy_above_hull_meV_per_atom": 27, "magnetic_order": "antiferromagnetic"}, "notes_on_the_results": {"notes": ["Spin–orbit coupling is added to the collinear state by second variation. In r²SCAN the spin moments within atomic spheres are Y ±0.09, Co ±1.50 μB.", "The easy axis is c. Spins at right angles to it, along a, cost 0.234 meV per magnetic atom more, so K = 1.12 MJ/m³, to within about 0.07 from the k-points and how they are summed.", "In meV per magnetic atom, the energy along a less that along c is made of +0.241 from spin–orbit coupling in second variation with smearing, +0.015 from removing the smearing and −0.022 from the dipolar fields between the atoms (without a sample's shape). Half the change in each element's spin–orbit energy is Y +0.051, Ta +0.246, Co −0.082. That splits what two elements cause together equally between them, and would add up to the first part if second order were exact.", "Orbital moments are means over a site's atoms, projected on orthogonalised (Löwdin) atomic orbitals, in second variation, and positive where parallel to the atom's spin.", "The dipolar part is summed over the spin density of the run without spin–orbit coupling. It leaves out each atom's field on itself, taking an atom to be all the points that lie nearest to it. With touching spheres as the atoms, it would be −0.021 meV per magnetic atom, in place of −0.022.", "In its projected form, r²SCAN sees the spin density only along the direction that is being tested, so a tilt of the spins away from that direction has no exchange field.", "The finest k-mesh has 7,776 points. The directions' energies are summed on it by tetrahedra, which have no smearing but converge more slowly with the k-mesh. The density, the spin and orbital moments and the elements' shares have a Gaussian smearing of 0.1 eV. The PAW data and the cutoff, of 561 eV, are the defaults of the DFT code."]}, "run_times": {"this_property": ["r²SCAN single point (8 atoms, 288 k-points, spin-polarised): 17 s on 4 vCPUs (Intel Xeon).", "NumPy and SciPy, dipolar sum over the spin density: 4 s on 4 vCPUs (Intel Xeon).", "r²SCAN single point with force-theorem magnetic anisotropy, continued from the converged state, 2 runs (8 atoms, 288 k-points, spin-polarised): 2.2 min (2,304-point k-mesh for the non-self-consistent bands) and 5.4 min (7,776-point k-mesh for the non-self-consistent bands) on 4 vCPUs (Intel Xeon).", "Together these used 32 vCPU-minutes."]}}